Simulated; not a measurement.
{"series": "Binding of SO₃²⁻, to give M(I) with 1 × sulfite, at a net charge of −1", "what_changes": "the element M", "about": "These values are gathered from the members' own records, and the series may have further members that aren't given here. A pair of members is compared in the methods that have both. The methods disagree on it if two put it in opposite orders, each by more than any stated margin, and it's otherwise too close to tell if one is within that margin. Signs are counted likewise. A percentage is null where the mean size is within the margin. Agreement between methods doesn't show that they're right.", "quantities": [{"quantity": "log₁₀ K of binding, with 12 outer waters", "methods_and_checks": ["Single points in def2-TZVPD and SMD water, with any CCSD(T) in a local approximation (DLPNO) and near its basis limit, on B3LYP-D4's structures and vibrations of the lowest forms that a learned potential proposed, at 25 °C. Any CCSD(T) has ωB97M-V's outer waters. All methods share their arrangements, which scatter by about 6 kJ/mol a solute, so small differences between members may be chance. Against 553 binding constants that were measured, or follow from measured constants, ωB97M-V's values with 12 outer waters were 2.5 powers of ten off on average (50% of their mean size), with a mean error of +1.8. The other methods' average misses were: PBE0-D3(BJ) 3.3, r²SCAN-D4 2.9, CCSD(T) 2.5 (on 131). Between like-charged cases that differ only in the ion or the ligand, the 2741 changes were off by 67% of their measured mean size, and 92% of the 1754 of a power of ten or more had the right sign. Within one oxidation state, the 2708 changes were off by 67% of their measured mean size, and 92% of the 1736 of a power of ten or more had the right sign. The check of ωB97M-V, whose marks were 2 powers of ten, 50% and 85%, was missed."], "members": [{"member": "Cu", "note": "[Cu(H₂O)₄]⁺ + SO₃²⁻ ⇌ [Cu(SO₃)(H₂O)₂]⁻ + 2 H₂O.", "ωB97M-V": 5.4, "PBE0-D3(BJ)": 8.4, "r²SCAN-D4": 8.8}, {"member": "Au", "note": "[Au(H₂O)₂]⁺ + SO₃²⁻ ⇌ [Au(SO₃)(H₂O)]⁻ + H₂O.", "ωB97M-V": 17.0, "PBE0-D3(BJ)": 19.3, "r²SCAN-D4": 19.5, "CCSD(T)": 23.0}], "agreement": {"margin": 0.5, "all methods": {"on_each_member's_sign": {"agree": 2, "disagree": 0}, "on_each_pair's_order": {"agree": 1, "disagree": 0}}, "PBE0-D3(BJ) against ωB97M-V": {"on_each_member's_sign": {"agree": 2, "disagree": 0}, "on_each_pair's_order": {"agree": 1, "disagree": 0}, "mean_difference": 2.65, "mean_absolute_difference_as_percent_of_the_mean_size": 23.7, "mean_absolute_difference_in_changes_between_members_as_percent_of_their_mean_size": 6.0}, "r²SCAN-D4 against ωB97M-V": {"on_each_member's_sign": {"agree": 2, "disagree": 0}, "on_each_pair's_order": {"agree": 1, "disagree": 0}, "mean_difference": 2.95, "mean_absolute_difference_as_percent_of_the_mean_size": 26.3, "mean_absolute_difference_in_changes_between_members_as_percent_of_their_mean_size": 7.8}}}, {"quantity": "log₁₀ K of binding, with no outer waters", "methods_and_checks": ["Single points in def2-TZVPD and SMD water, with any CCSD(T) in a local approximation (DLPNO) and near its basis limit, on B3LYP-D4's structures and vibrations of the lowest forms that a learned potential proposed, at 25 °C. Each species' form was chosen by ωB97M-V, allowing for outer waters, and so needn't be its lowest without them, or in another method. Against 553 binding constants that were measured, or follow from measured constants, ωB97M-V's values with no outer waters were 9.3 powers of ten off on average (185% of their mean size), with a mean error of +9.3. The other methods' average misses were: PBE0-D3(BJ) 10.0, r²SCAN-D4 10.1, LC-ωPBE-D3(BJ) 10.4, CCSD(T) 9.1 (on 188). Between like-charged cases that differ only in the ion or the ligand, the 2741 changes were off by 121% of their measured mean size, and 93% of the 1754 of a power of ten or more had the right sign. Within one oxidation state, the 2708 changes were off by 120% of their measured mean size, and 93% of the 1736 of a power of ten or more had the right sign. The check of ωB97M-V, whose marks were 2 powers of ten, 50% and 85%, was missed."], "members": [{"member": "Cu", "note": "[Cu(H₂O)₄]⁺ + SO₃²⁻ ⇌ [Cu(SO₃)(H₂O)]⁻ + 3 H₂O.", "ωB97M-V": 13.7, "PBE0-D3(BJ)": 16.8, "r²SCAN-D4": 17.9, "LC-ωPBE-D3(BJ)": 17.0, "CCSD(T)": 19.9}, {"member": "Au", "note": "[Au(H₂O)₂]⁺ + SO₃²⁻ ⇌ [Au(SO₃)(H₂O)]⁻ + H₂O.", "ωB97M-V": 27.7, "PBE0-D3(BJ)": 32.7, "r²SCAN-D4": 34.7, "LC-ωPBE-D3(BJ)": 29.8, "CCSD(T)": 33.7}], "agreement": {"margin": 0.5, "all methods": {"on_each_member's_sign": {"agree": 2, "disagree": 0}, "on_each_pair's_order": {"agree": 1, "disagree": 0}}, "PBE0-D3(BJ) against ωB97M-V": {"on_each_member's_sign": {"agree": 2, "disagree": 0}, "on_each_pair's_order": {"agree": 1, "disagree": 0}, "mean_difference": 4.05, "mean_absolute_difference_as_percent_of_the_mean_size": 19.6, "mean_absolute_difference_in_changes_between_members_as_percent_of_their_mean_size": 13.6}, "r²SCAN-D4 against ωB97M-V": {"on_each_member's_sign": {"agree": 2, "disagree": 0}, "on_each_pair's_order": {"agree": 1, "disagree": 0}, "mean_difference": 5.6, "mean_absolute_difference_as_percent_of_the_mean_size": 27.1, "mean_absolute_difference_in_changes_between_members_as_percent_of_their_mean_size": 20.0}, "LC-ωPBE-D3(BJ) against ωB97M-V": {"on_each_member's_sign": {"agree": 2, "disagree": 0}, "on_each_pair's_order": {"agree": 1, "disagree": 0}, "mean_difference": 2.7, "mean_absolute_difference_as_percent_of_the_mean_size": 13.0, "mean_absolute_difference_in_changes_between_members_as_percent_of_their_mean_size": 8.6}, "CCSD(T) against ωB97M-V": {"on_each_member's_sign": {"agree": 2, "disagree": 0}, "on_each_pair's_order": {"agree": 1, "disagree": 0}, "mean_difference": 6.1, "mean_absolute_difference_as_percent_of_the_mean_size": 29.5, "mean_absolute_difference_in_changes_between_members_as_percent_of_their_mean_size": 1.4}}}, {"quantity": "the product's shortest bond from the centre to that ligand, in Å", "methods_and_checks": ["B3LYP-D4 in C-PCM water, with no outer waters. Each species' form was chosen by ωB97M-V, allowing for outer waters, and so needn't be its lowest without them, or in another method."], "members": [{"member": "Cu", "note": "In [Cu(SO₃)(H₂O)]⁻.", "B3LYP-D4": 2.179}, {"member": "Au", "note": "In [Au(SO₃)(H₂O)]⁻.", "B3LYP-D4": 2.272}]}]}